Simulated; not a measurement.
{"formula": "MgSnSi4O10", "space_group": "P4/ncc", "property": "electric field gradients and quadrupole couplings", "method": {"name": "r²SCAN", "program": "dft", "known_error": "In our tests on 74 crystals, 83 quadrupole couplings of various elements lay typically 10% from the measured ones, and within 25% four times in five, though small ones can be far off."}, "notes": ["The gradients are for atoms at rest. Vzz is the tensor's principal value of largest size. A coupling is the size of eQVzz/h, for the isotope's tabulated quadrupole moment Q (Stone, IAEA, INDC(NDS)-0833, 2021). A site's number counts its element's sites in the structure's order.", "Spin–orbit coupling is left out, which can move the gradients at and beside Sn. In our tests it moved some heavy elements' by next to nothing, and Bi's in Bi₂Se₃ by over half.", "The remaining notes are on the crystal's structure and ground state.", "The gap in r²SCAN is typically 20 to 30% too narrow, by our tests."], "structure": {"origin_choice": 2, "cell": {"a": 7.45, "c": 14.754}, "sites": [["Mg", "4b", 0.75, 0.25, 0], ["Sn", "4c", 0.25, 0.25, 0.1219], ["Si", "16g", 0.0106, 0.6053, 0.1461], ["O", "8f", 0.5699, 0.4301, 0.25], ["O", "16g", 0.0095, 0.1813, 0.8702], ["O", "16g", 0.0359, 0.6593, 0.4247]], "relaxed_in": "r²SCAN", "starting_structure": "a calculated one from the Materials Project"}, "values": {"sites": {"Mg": {"Vzz_1e21_V_per_m2": 0.56, "asymmetry": 0.0, "Vzz_axis": "along c", "isotope": "25Mg", "quadrupole_coupling_size_MHz": 2.71, "highest_NQR_line_MHz": 0.813}, "Sn": {"Vzz_1e21_V_per_m2": 4.61, "asymmetry": 0.0}, "Si": {"Vzz_1e21_V_per_m2": -2.44, "asymmetry": 0.03}, "O1": {"Vzz_1e21_V_per_m2": 9.59, "asymmetry": 0.1, "isotope": "17O", "quadrupole_coupling_size_MHz": 5.94, "highest_NQR_line_MHz": 1.78}, "O2": {"Vzz_1e21_V_per_m2": 9.05, "asymmetry": 0.2, "isotope": "17O", "quadrupole_coupling_size_MHz": 5.6, "highest_NQR_line_MHz": 1.67}, "O3": {"Vzz_1e21_V_per_m2": -5.99, "asymmetry": 0.48, "isotope": "17O", "quadrupole_coupling_size_MHz": 3.71, "highest_NQR_line_MHz": 1.07}}}, "ground_state": {"method": "r²SCAN", "program": "dft", "energy_above_hull_meV_per_atom": 99, "magnetic_order": "none"}, "run_times": {"this_property": ["r²SCAN single point with electric field gradients (64 atoms, 75 k-points): 20 s on 16 vCPUs (Intel Xeon)."]}}